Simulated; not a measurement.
{"formula": "Cu2BeSnSe4", "space_group": "I-4", "property": "large polarons", "method": {"name": "r²SCAN, by Fröhlich's model and Feynman's solution of it, from the band masses, the Born charges and the vibrations at Γ", "program": "dft", "known_error": "In our tests on six simple semiconductors and halides, the electrons' coupling lay within 20% of the value that follows from measurements in five (listed by Devreese, arXiv:cond-mat/0004497) and was half of it in CuCl (whose measured phonon we took from memory), and holes, edges of d or f bands and compounds of Pb, Bi or Po weren't tested."}, "notes": ["Spin–orbit coupling is left out. Where an edge is made of the levels of Sn or Se, other than s levels, it can change that carrier's mass severalfold, and the other values change with the mass.", "Masses are in electron masses, at the polar phonons' energy from each band edge, and α is the Fröhlich coupling. The model leaves out short-range forces, which can trap a carrier whatever its α.", "Here k is in the reciprocal vectors of the cell that is given.", "The remaining notes are on the crystal's structure and ground state.", "r²SCAN puts Cu's and Ag's filled d levels too high, so such a compound's gap is typically 0.6 to 1.1 eV too narrow, and can close."], "caution": "Some of these results are doubtful; see the notes after them.", "values": {"electron_frohlich_coupling": 0.11, "electron_polaron_binding_meV": 3.3, "electron_polaron_mass_m_e": 0.11, "hole_frohlich_coupling": 0.327, "hole_polaron_binding_meV": 9.8, "hole_polaron_mass_m_e": 0.87, "mean_longitudinal_polar_phonon_meV": 30}, "structure": {"cell": {"a": 5.593, "c": 11.016}, "sites": [["Cu", "2a", 0, 0, 0], ["Cu", "2c", 0, 0.5, 0.25], ["Be", "2b", 0, 0, 0.5], ["Sn", "2d", 0, 0.5, 0.75], ["Se", "8g", 0.224, 0.2507, 0.3871]], "relaxed_in": "r²SCAN", "starting_structure": "a calculated one, made by putting other elements into a structure from the Materials Project or the Crystallography Open Database and relaxing it with the learned potential PET-OMat"}, "ground_state": {"method": "r²SCAN", "program": "dft", "energy_above_hull_meV_per_atom": 18, "magnetic_order": "none"}, "notes_on_the_results": {"notes": ["ε∞ is 11.04 and ε₀ is 13.3, and 1/ε∞ − 1/ε₀, as a mean over directions, is 0.0156. The longitudinal polar modes that screen most lie between 12 and 58 meV. One mean stands for them only roughly.", "Electrons, at Γ: the conductivity mass is 0.11, and α uses ⟨√m⟩² = 0.10. Summed over the polar modes, α is 0.11, and with a mean phonon of 30 meV the length √(ħ/2mω) is 35.4 Å. The polaron is bound by 3.3 meV, and its mass is 0.11. Another valley at the zone-boundary point k = (0.5, 0.5, 0), 0.11 eV further from the gap, is left out.", "Holes, at Γ: the conductivity mass is 0.82, and α uses ⟨√m⟩² = 0.92, over 3 bands. Summed over the polar modes, α is 0.33, and with a mean phonon of 30 meV the length √(ħ/2mω) is 11.8 Å. The polaron is bound by 9.8 meV, and its mass is 0.87. By direction and band, the masses run from about 0.091 to 4.1 or more, so one mass stands for them only roughly.", "Each band within 0.12 eV of an edge is calculated out to 0.4 Å⁻¹ from it, and interpolated smoothly between the calculated directions. The conductivity mass is from the carriers' mean squared speed in those bands, by Boltzmann's weights. Their kT is set to two fifths of the phonons' energy, so that a parabolic band's current would be carried at that energy.", "For the coupling and the range of masses, a band is taken as a parabola in each direction, which understates α and the polaron's mass where it flattens further out. Where it doesn't reach the phonons' energy, the parabola is fitted where it comes nearest to that, and is rough. In the coupling, a split-off band counts by its Boltzmann factor at 300 K, or is left out if it's over 0.04 eV away and flat in some direction. A polaron's mass is the conductivity mass times the factor that Feynman's whole solution gives for the ellipsoid that best fits its band.", "With so narrow a calculated gap, ε∞ and a light band's mass can be far off, and the polarons' values with them."]}, "run_times": {"this_property": ["r²SCAN DFPT Γ-point phonons, permittivity and Born charges with their ground state (8 atoms, 245 k-points, further k-points of its own for the field's response): 78 s on 16 vCPUs (AMD EPYC).", "r²SCAN single point with band energies, 5 runs (8 atoms, 128 k-points): from 10 s (bands at 5 k-points) to 41 s (bands at 169 k-points) on 4 vCPUs, summing to 91 s.", "Together these used 27 vCPU-minutes."]}}